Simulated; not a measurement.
{"formula": "Ti2NiPt", "space_group": "Pmmn", "property": "relaxed structure and formation energy", "method": {"name": "r²SCAN", "program": "dft", "known_error": "On alloys and other crystals with few anions or none in our tests, it missed measured formation enthalpies by 0.05 eV per atom and volumes by 1.5% on average. Its competing phases and elements may have used any of our builds. Put on one zero, their energies agreed within 0.13 meV per atom in nine of ten, but about one magnetic run in fifty ended in another state."}, "notes": ["The values with spin–orbit coupling rest on a further run, with no atom moved. All the others leave it out.", "The hull is built from a list of measured and predicted phases of these elements, in the same method. Most of those were relaxed by a learned potential and then loosely by DFT, which in a few left the potential's cell as it was.", "In our tests the cohesive energies of 22 transition metals missed by 0.4 eV per atom on average, and a compound carries its elements' errors in proportion.", "The states at the Fermi level are averaged over about 0.1 eV.", "A label such as Ti1 counts that element's sites, in the structure's order.", "The formation energy is relative to ω-Ti (lower in r²SCAN than its usual form), ferromagnetic fcc Ni and fcc Pt.", "Our list of phases has no other structure of this formula, so none was compared."], "structure": {"origin_choice": 2, "cell": {"a": 2.998, "b": 4.134, "c": 9.63}, "sites": [["Ti", "2a", 0.25, 0.25, 0.0986], ["Ti", "2b", 0.25, 0.75, 0.3893], ["Ni", "2a", 0.25, 0.25, 0.8443], ["Pt", "2b", 0.25, 0.75, 0.6676]], "relaxed_in": "r²SCAN", "before_relaxation": {"source": "a calculated one from the Alexandria database", "space_group": "P2_1/m", "cell": {"a": 3.021, "b": 4.175, "c": 9.655, "beta": 92.71}, "sites": [["Ti", "2e", 0.2014, 0.25, 0.0991], ["Ti", "2e", 0.7686, 0.25, 0.6101], ["Ni", "2e", 0.3016, 0.25, 0.8447], ["Pt", "2e", 0.7235, 0.25, 0.3322]]}}, "values": {"formation_energy_eV_per_atom": -0.688, "energy_above_hull_meV_per_atom": 45, "cohesive_energy_eV_per_atom": 5.61, "band_gap_eV": 0.0, "states_at_fermi_level_per_eV_per_atom": 0.42, "unenhanced_sommerfeld_coefficient_mJ_per_K2_per_mol_of_atoms": 0.99, "density_g_per_cm3": 9.73, "volume_Å3_per_atom": 14.92, "magnetic_order": "none", "formation_energy_with_spin_orbit_eV_per_atom": -0.689, "band_gap_with_spin_orbit_eV": 0.0, "states_at_fermi_level_with_spin_orbit_per_eV_per_atom": 0.43, "dimensions_of_bonding": 3, "is_polar": false, "nearest_neighbours_Å": {"Ti–Ni": 2.45, "Ti–Pt": 2.61}, "neighbours": {"Ti1": "5 Ni (1 at 2.45 and 4 at 2.61 Å), 2 Pt at 2.71 Å and 6 Ti (2 at 3.00 and 4 at 3.18 Å)", "Ti2": "5 Pt (4 at 2.61 and 1 at 2.68 Å), 2 Ni at 2.70 Å and 6 Ti (2 at 3.00 and 4 at 3.33 Å)", "Ni": "7 Ti (1 at 2.45, 4 at 2.61 and 2 at 2.70 Å), 2 Pt at 2.68 Å and 2 Ni at 3.00 Å", "Pt": "7 Ti (4 at 2.61, 1 at 2.68 and 2 at 2.71 Å), 2 Ni at 2.68 Å and 2 Pt at 3.00 Å"}, "lowest_mixture_of_other_formulas": [{"formula": "Ti5Pt3", "space_group": "P-4m2", "share_of_atoms": 0.667, "formation_energy_eV_per_atom": -0.866, "structure_is_by_analogy": true}, {"formula": "TiNi3", "space_group": "P6_3/mmc", "share_of_atoms": 0.333, "formation_energy_eV_per_atom": -0.465, "structure_is_from": "the Materials Project"}], "energy_above_that_mixture_meV_per_atom": 45}, "notes_on_the_results": {"notes": ["DFT reaches this structure both by itself and after a learned potential has taken the relaxation's first steps. No distortion of lower symmetry was looked for, except any that an order of spins or orbitals brings, so the crystal may be unstable against one.", "The crystal's relaxation began in space group P2_1/m with 8 atoms in the primitive cell, and ended within 0.03 Å of the higher symmetry of space group Pmmn.", "No lower state came from starting with parallel or opposed spins."]}, "run_times": {"relaxation_and_ground_state": ["The learned potential PET-OMat, first guess at the structure, which DFT may not use (8 atoms): 10 s on 4 vCPUs (AMD EPYC).", "r²SCAN single point, 9 runs (8 atoms): from 6 s (252 k-points, light settings) to 20 s (252 k-points, spin-polarised, light settings) on 4 vCPUs (AMD EPYC), summing to 2.0 min.", "r²SCAN single point, 4 runs (16 atoms, spin-polarised, light settings): from 13 s (126 k-points) to 24 s (144 k-points) on 16 vCPUs (AMD EPYC), summing to 76 s.", "r²SCAN relaxation, 4 runs (8 atoms): from 13 s (324 k-points, 5 steps) to 44 s (324 k-points, spin-polarised, 12 steps) on 16 vCPUs, summing to 2.1 min.", "r²SCAN relaxation (8 atoms, 112 k-points, 8 steps): 11 s on 4 vCPUs (AMD EPYC).", "r²SCAN single point with band energies (8 atoms, 352 k-points, bands at 501 k-points): 10 s on 16 vCPUs (AMD EPYC).", "r²SCAN single point with density of states (8 atoms, 210 k-points, 1,680-point k-mesh for the density of states): 11 s on 16 vCPUs (Intel Xeon).", "r²SCAN+SOC single point with density of states (8 atoms, 210 k-points, 1,680-point k-mesh for the density of states): 49 s on 16 vCPUs (AMD EPYC).", "Together these used 82 vCPU-minutes."]}}